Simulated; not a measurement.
{"formula": "Tl2Ac2NpS6", "space_group": "C2/m", "property": "band gap", "method": {"name": "HSE06, without phonons or spin–orbit coupling", "program": "dft", "known_error": "We have no test on such magnets, and in our tests on four magnetic dioxides of actinides HSE06 missed the measured gap by 0.3 eV on average."}, "notes": ["Whether the gap is direct is judged in the zone of the magnetic cell, which is twice as large as the crystal's primitive cell and folds its bands.", "Spin–orbit coupling, which is left out, splits a partly filled f shell, and may change this gap markedly.", "The remaining notes are on the crystal's structure and ground state.", "A partly filled 5f shell has several states in r²SCAN, and a calculation can end in one that is up to 0.1 eV per atom above the lowest, with another gap and another ranking of the magnetic orders.", "The ground state's moments on neptunium are the spins alone, without the orbital moments that spin–orbit coupling brings. The real moments on neptunium, and their order, may be quite different, or they may vanish.", "r²SCAN puts the filled 5f levels of neptunium too high and the empty ones too low, so the real gap may be much wider than r²SCAN's.", "r²SCAN+rVV10 can choose the wrong magnetic order, or give one to a crystal that really has none."], "values": {"band_gap_eV": 2.29, "gap_type": "indirect, but nearly direct", "least_direct_gap_eV": 2.31, "band_gap_with_spin_orbit_eV": null}, "structure": {"cell": {"a": 7.494, "b": 12.82, "c": 7.643, "beta": 109.13}, "sites": [["Tl", "4g", 0, 0.1685, 0], ["Ac", "4h", 0, 0.3347, 0.5], ["Np", "2c", 0, 0, 0.5], ["S", "4i", 0.2301, 0, 0.2893], ["S", "8j", 0.2211, 0.1548, 0.7029]], "relaxed_in": "r²SCAN+rVV10", "starting_structure": "a calculated one from the Alexandria database"}, "ground_state": {"method": "r²SCAN+rVV10", "program": "dft", "energy_above_hull_meV_per_atom": 122, "band_gap_eV": 1.37, "band_gap_with_spin_orbit_eV": 1.18, "magnetic_order": "antiferromagnetic"}, "notes_on_the_results": {"notes": ["HSE06 with spin–orbit coupling isn't set up here for magnets. The change that the coupling makes in r²SCAN+rVV10 would leave a gap of 2.10 eV, but what it does to this partly filled shell there needn't hold in HSE06."]}, "run_times": {"this_property": ["HSE06 single point with band energies, 2 runs (22 atoms, 8 k-points, bands at 3 k-points, spin-polarised): 6.3 to 7.9 min each on 32 vCPUs (AMD EPYC).", "PBEsol+U single point, 2 runs (22 atoms, 4 k-points, spin-polarised): 12 to 63 s each on 4 vCPUs (AMD EPYC).", "PBEsol+U single point (22 atoms, 4 k-points, spin-polarised): 3.0 min on 16 vCPUs (Intel Xeon).", "PBEsol+U search for the lowest filling of the orbitals (22 atoms, 4 k-points, spin-polarised, light settings): 73 s on 4 vCPUs (AMD EPYC).", "Together these used 8.6 vCPU-hours."]}}